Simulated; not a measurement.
{"formula": "KSrIrO3", "space_group": "C2/m", "property": "relaxed structure and formation energy", "method": {"name": "r²SCAN", "program": "dft", "known_error": "On oxides and halides in our tests, it missed measured formation enthalpies by 0.07 eV per atom and volumes by 1% on average. Its competing phases and elements may have used any of our builds. Put on one zero, their energies agreed within 0.13 meV per atom in nine of ten, but about one magnetic run in fifty ended in another state."}, "notes": ["A learned potential took the relaxation's first steps, and DFT finished it. No distortion of lower symmetry was looked for, except any that an order of spins or orbitals brings, so the crystal may be unstable against one.", "The values with spin–orbit coupling rest on a further run, with no atom moved and the spins started along c. All the others leave it out.", "The hull is built from a list of measured and predicted phases of these elements, in the same method. Most of those were relaxed by a learned potential and then loosely by DFT, which in a few left the potential's cell as it was.", "In our tests the cohesive energies of 22 transition metals missed by 0.4 eV per atom on average, and a compound carries its elements' errors in proportion.", "The states at the Fermi level are averaged over about 0.1 eV.", "A label such as O1 counts that element's sites, in the structure's order.", "The formation energy is relative to bcc K, fcc Sr (ferromagnetic in r²SCAN, unlike the real metal; the moments lower that metal by about 8 meV per Sr atom), fcc Ir and O₂ molecules.", "Our list of phases has no other structure of this formula, so none was compared.", "Without a U, r²SCAN can turn an insulating oxide or halide with moments into a metal.", "The magnetic orders were compared without spin–orbit coupling, which is strong on Ir, and can change which is lowest.", "r²SCAN can give a metal moments that are too large, or that the real one lacks, and can choose the wrong order."], "values": {"formation_energy_eV_per_atom": -1.768, "energy_above_hull_meV_per_atom": 42, "cohesive_energy_eV_per_atom": 4.82, "band_gap_eV": 0.0, "states_at_fermi_level_per_eV_per_atom": 0.2, "unenhanced_sommerfeld_coefficient_mJ_per_K2_per_mol_of_atoms": 0.48, "density_g_per_cm3": 6.25, "volume_Å3_per_atom": 16.26, "magnetic_order": "antiferromagnetic", "kind_of_order_is_decided_in_this_method": true, "net_moment_μB_per_formula_unit": 0.0, "formation_energy_with_spin_orbit_eV_per_atom": -1.778, "band_gap_with_spin_orbit_eV": 0.0, "states_at_fermi_level_with_spin_orbit_per_eV_per_atom": 0.21, "dimensions_of_bonding": 3, "is_polar": false, "nearest_neighbours_Å": {"Ir–O": 1.93, "Sr–O": 2.48, "K–O": 2.71}, "neighbours": {"K": "7 O at 2.71 to 2.96 Å", "Sr": "7 O at 2.48 to 2.62 Å", "Ir": "4 O (1 at 1.93, 1 at 1.95 and 2 at 1.96 Å) [IrO₄ square]", "O1": "2 Ir at 1.96 Å (176° apart), 2 Sr at 2.60 and 2.62 Å and 2 K at 2.82 and 2.85 Å", "O2": "1 Ir at 1.95 Å, 3 Sr (1 at 2.48 and 2 at 2.62 Å) and 2 K at 2.96 Å", "O3": "1 Ir at 1.93 Å, 2 Sr at 2.58 Å and 3 K (1 at 2.71 and 2 at 2.89 Å)"}, "shortest_distances_of_other_pairs_Å": {"Sr–Ir": 3.29, "K–Ir": 3.4, "Ir–Ir": 3.56, "K–K": 3.7, "Sr–Sr": 3.75, "K–Sr": 3.8}, "lowest_mixture_of_other_formulas": [{"formula": "KSr3IrO6", "space_group": "R-3c", "share_of_atoms": 0.495, "formation_energy_eV_per_atom": -2.24, "structure_is_from": "OQMD"}, {"formula": "K3IrO4", "space_group": "I4/mmm", "share_of_atoms": 0.324, "formation_energy_eV_per_atom": -1.39, "structure_is_from": "Alexandria"}, {"formula": "Sr7Ir4O15", "space_group": "P2_1", "share_of_atoms": 0.117, "formation_energy_eV_per_atom": -2.135, "structure_is_by_analogy": true}, {"formula": "Ir", "share_of_atoms": 0.063}], "energy_above_that_mixture_meV_per_atom": 42}, "structure": {"cell": {"a": 13.386, "b": 3.926, "c": 7.738, "beta": 106.34}, "sites": [["K", "4i", 0.1442, 0, 0.0665], ["Sr", "4i", 0.1524, 0, 0.5801], ["Ir", "4i", 0.4961, 0, 0.7283], ["O", "4i", 0.0042, 0, 0.2798], ["O", "4i", 0.3444, 0, 0.6425], ["O", "4i", 0.354, 0, 0.206]], "relaxed_in": "r²SCAN", "before_relaxation": {"source": "a calculated one from the Alexandria database", "space_group": "C2/m", "cell": {"a": 13.717, "b": 3.842, "c": 7.942, "beta": 106.21}, "sites": [["K", "4i", 0.1459, 0, 0.0663], ["Sr", "4i", 0.1564, 0, 0.583], ["Ir", "4i", 0.4956, 0, 0.7227], ["O", "4i", 0.0048, 0, 0.2796], ["O", "4i", 0.3431, 0, 0.6404], ["O", "4i", 0.3534, 0, 0.2068]]}}, "notes_on_the_results": {"notes": ["Through its 7 O, Sr shares edges with 5 Sr and 4 Ir, and a corner with 1 Ir. Through its 4 O, Ir shares edges with 4 Sr, and corners with 1 Sr and 2 Ir (Ir–O–Ir 176°). That count leaves out K.", "Its electrons could fill whole bands, but these overlap the next by at least 0.70 eV."]}, "run_times": {"relaxation_and_ground_state": ["The learned potential PET-MAD, first guess at the structure, which DFT may not use (12 atoms): 11 s on 4 vCPUs (Intel Xeon).", "r²SCAN single point, 2 runs (12 atoms): 18 s (144 k-points, light settings) and 24 s (60 k-points, spin-polarised) on 4 vCPUs (Intel Xeon).", "r²SCAN single point, 18 runs: from 4 s (12 atoms, 144 k-points, spin-polarised, light settings) to 54 s (24 atoms, 320 k-points, spin-polarised) on 16 vCPUs, summing to 6.3 min.", "r²SCAN relaxation, 3 runs: from 18 s (12 atoms, 225 k-points, 8 steps) to 86 s (24 atoms, 320 k-points, spin-polarised, 5 steps) on 16 vCPUs (Intel Xeon), summing to 2.5 min.", "r²SCAN single point with band energies (24 atoms, 320 k-points, bands at 183 k-points, spin-polarised): 40 s on 16 vCPUs (AMD EPYC).", "r²SCAN single point with density of states (24 atoms, 54 k-points, 432-point k-mesh for the density of states, spin-polarised): 58 s on 16 vCPUs (Intel Xeon).", "r²SCAN+SOC single point with density of states (24 atoms, 54 k-points, 432-point k-mesh for the density of states): 5.2 min on 16 vCPUs (Intel Xeon).", "Together these used 4.2 vCPU-hours."]}}